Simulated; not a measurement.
{"formula": "Y2Pt5Cu2Zn", "space_group": "P4/mbm", "property": "relaxed structure and formation energy", "method": {"name": "r²SCAN", "program": "our DFT code", "known_error": "On alloys and other crystals with few anions or none in our tests, it missed measured formation enthalpies by 0.05 eV per atom and volumes by 1.5% on average. Its competing phases and elements may have used any of our builds. Put on one zero, their energies agreed within 0.13 meV per atom in nine of ten, but about one magnetic run in fifty ended in another state."}, "notes": ["A learned potential took the relaxation's first steps, and DFT finished it. No distortion of lower symmetry was looked for, except any that an order of spins or orbitals brings, so the crystal may be unstable against one.", "The values with spin–orbit coupling rest on a further run, with no atom moved. All the others leave it out. In our tests on six compounds, our DFT code and VASP differed by 0.01 eV per atom on average in the coupling's effect on the formation energy.", "The hull is built from a list of measured and predicted phases of these elements, in the same method. Most of those were relaxed by a learned potential and then loosely by DFT, which in a few left the potential's cell as it was.", "In our tests the cohesive energies of 22 transition metals missed by 0.4 eV per atom on average, and a compound carries its elements' errors in proportion.", "The states at the Fermi level are averaged over about 0.1 eV.", "A label such as Pt1 counts that element's sites, in the structure's order.", "The formation energy is relative to hcp Y (ferromagnetic in r²SCAN, unlike the real metal; the moments lower that metal by about 40 meV per Y atom), fcc Pt, fcc Cu and hcp Zn.", "Our list of phases has no other structure of this formula, so none was compared."], "structure": {"cell": {"a": 9.291, "c": 3.828}, "sites": [["Y", "4g", 0.1755, 0.6755, 0], ["Pt", "2c", 0, 0.5, 0.5], ["Pt", "8j", 0.0678, 0.2031, 0.5], ["Cu", "4g", 0.3768, 0.8768, 0], ["Zn", "2a", 0, 0, 0]], "relaxed_in": "r²SCAN", "before_relaxation": {"source": "a calculated one from the Alexandria database", "space_group": "P4/mbm", "cell": {"a": 9.359, "c": 3.884}, "sites": [["Y", "4g", 0.1754, 0.6754, 0], ["Pt", "2c", 0, 0.5, 0.5], ["Pt", "8j", 0.0687, 0.203, 0.5], ["Cu", "4g", 0.3773, 0.8773, 0], ["Zn", "2a", 0, 0, 0]]}}, "values": {"formation_energy_eV_per_atom": -0.836, "energy_above_hull_meV_per_atom": 36, "cohesive_energy_eV_per_atom": 5.43, "band_gap_eV": 0.0, "states_at_fermi_level_per_eV_per_atom": 0.34, "unenhanced_sommerfeld_coefficient_mJ_per_K2_per_mol_of_atoms": 0.8, "density_g_per_cm3": 13.52, "volume_Å3_per_atom": 16.52, "magnetic_order": "none", "formation_energy_with_spin_orbit_eV_per_atom": -0.809, "band_gap_with_spin_orbit_eV": 0.0, "states_at_fermi_level_with_spin_orbit_per_eV_per_atom": 0.35, "dimensions_of_bonding": 3, "is_polar": false, "nearest_neighbours_Å": {"Pt–Cu": 2.51, "Y–Cu": 2.64, "Pt–Zn": 2.76}, "neighbours": {"Y": "3 Cu (1 at 2.64 and 2 at 2.82 Å), 10 Pt (2 at 3.00, 4 at 3.07 and 4 at 3.17 Å) and 2 Zn at 3.43 Å", "Pt1": "4 Cu at 2.51 Å, 4 Pt at 2.83 Å and 4 Y at 3.00 Å", "Pt2": "2 Cu at 2.56 Å, 2 Zn at 2.76 Å, 4 Pt (2 at 2.81, 1 at 2.83 and 1 at 3.01 Å) and 4 Y (2 at 3.07 and 2 at 3.17 Å)", "Cu": "6 Pt (2 at 2.51 and 4 at 2.56 Å) and 3 Y (1 at 2.64 and 2 at 2.82 Å)", "Zn": "8 Pt at 2.76 Å and 4 Y at 3.43 Å"}, "shortest_distances_of_other_pairs_Å": {"Cu–Cu": 3.24, "Cu–Zn": 3.68, "Y–Y": 3.83, "Zn–Zn": 3.83}, "lowest_mixture_of_other_formulas": [{"formula": "Y6Pt13Zn4", "space_group": "Im-3m", "share_of_atoms": 0.575, "formation_energy_eV_per_atom": -1.118, "structure_is_by_analogy": true}, {"formula": "PtCu7", "space_group": "Fm-3m", "share_of_atoms": 0.229, "formation_energy_eV_per_atom": -0.088, "structure_is_from": "Alexandria"}, {"formula": "YPt3", "space_group": "Pm-3m", "share_of_atoms": 0.186, "formation_energy_eV_per_atom": -1.057, "structure_is_from": "the Materials Project"}, {"formula": "YPt2", "space_group": "Cmcm", "share_of_atoms": 0.011, "formation_energy_eV_per_atom": -1.216, "structure_is_from": "our own calculations"}], "energy_above_that_mixture_meV_per_atom": 36}, "notes_on_the_results": {"notes": ["The YPt₂ in the mixture lies 45 meV per atom below a measured form, which is in space group Fd-3m (COD 2310882).", "No lower state came from starting with parallel spins."]}, "run_times": {"relaxation_and_ground_state": ["The learned potential PET-MAD, first guess at the structure, which DFT may not use (20 atoms): 8 s on 4 vCPUs (AMD EPYC).", "Our DFT code, r²SCAN single point, 2 runs (20 atoms): 23 s (108 k-points, light settings) and 36 s (32 k-points, spin-polarised) on 4 vCPUs (Intel Xeon).", "Our DFT code, r²SCAN single point, 3 runs (20 atoms): from 13 s (108 k-points, spin-polarised, light settings) to 15 s (256 k-points) on 16 vCPUs (Intel Xeon), summing to 43 s.", "Our DFT code, r²SCAN relaxation, 2 runs (20 atoms): 18 s (108 k-points, 5 steps) and 25 s (256 k-points, 4 steps) on 16 vCPUs (Intel Xeon).", "Our DFT code, r²SCAN single point with band energies (20 atoms, 126 k-points, bands at 96 k-points): 30 s on 16 vCPUs (Intel Xeon).", "Our DFT code, r²SCAN single point with density of states (20 atoms, 64 k-points, 512-point k-mesh for the density of states): 19 s on 16 vCPUs (Intel Xeon).", "Our DFT code, r²SCAN+SOC single point with density of states (20 atoms, 64 k-points, 512-point k-mesh for the density of states): 68 s on 16 vCPUs (Intel Xeon).", "Together these used 59 vCPU-minutes."]}}